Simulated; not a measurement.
{"series": "The Au–In system: Hall coefficients", "what_changes": "the structure, and the share of In where the formulas differ", "about": "These values are gathered from the members' own records, and the series may have further members that aren't given here. A pair of members is compared in the methods that have both. The methods disagree on it if two put it in opposite orders, each by more than any stated margin, and it's otherwise too close to tell if one is within that margin. Signs are counted likewise. A percentage is null where the mean size is within the margin. Agreement between methods doesn't show that they're right.", "quantities": [{"quantity": "the mean weak-field Hall coefficient at 295 K, for equal mean free paths, in 1e-10 m³/C", "methods_and_checks": ["Plane-wave PAW DFT, on perfect crystals at zero pressure, some of which may really be disordered, or stable only at another pressure or temperature. The main method is r²SCAN. Every method takes the main one's 0 K lattice. The transport is semiclassical, and the scattering isn't calculated: all states are assumed to have equal paths. The mean is a third of the Hall tensor's trace, and is negative for electrons. Our Hall coefficients missed their lab check, which was fixed beforehand for equal paths. In 15 nonmagnetic compounds at room temperature, two of them silicides and none an aluminide, the main method's differed from the measured ones by a median 59%, with one sign wrong, and 5 of 14 elements' signs were wrong too. For equal times the compounds' differed by 57%, with no sign wrong. With the phonons' own scattering they differed by 39%, with no sign wrong, in the 14 that gave a value. Most of the measurements are of films or were read off figures, and three doubtful ones were left out. Other studies of three of our worst misses, which we looked for only afterwards, differ from those used by up to tenfold and lie nearer to ours, so these figures may overstate our errors up to twofold."], "members": [{"member": "Au3In (Pmmn)", "note": "The mean Hall coefficient's sign depends on the scattering: r²SCAN's for equal paths is the opposite of that for equal times and the phonons' own scattering in r²SCAN, and so may be wrong. In r²SCAN its bands' parts of the mean Hall coefficient for equal paths nearly cancel, so unequal scattering could change even its sign.", "r²SCAN": 0.326, "PBEsol": 0.421, "LAK": 0.188, "HSE06": 0.5, "r²SCAN with spin–orbit coupling": 0.268}, {"member": "Au3In2 (P-3m1)", "note": "Its lattice has imaginary harmonic phonons at 295 K in r²SCAN, of up to 3.1i meV. Whether the real crystal keeps this structure wasn't calculated. In r²SCAN the program warned that its phonons hadn't converged with their meshes. In r²SCAN its bands' parts of the mean Hall coefficient for equal paths nearly cancel, so unequal scattering could change even its sign.", "r²SCAN": 0.625, "PBEsol": 0.643, "LAK": 0.681, "HSE06": 0.916, "r²SCAN with spin–orbit coupling": 0.884}, {"member": "AuIn2 (Fm-3m)", "note": "In r²SCAN its bands' parts of the mean Hall coefficient for equal paths nearly cancel, so unequal scattering could change even its sign.", "r²SCAN": 0.601, "PBEsol": 0.333, "LAK": 1.09, "HSE06": 0.602, "r²SCAN with spin–orbit coupling": 0.794}], "agreement": {"margin": 0.05, "all methods": {"on_each_member's_sign": {"agree": 3, "disagree": 0}, "on_each_pair's_order": {"agree": 1, "disagree": 2}}, "PBEsol against r²SCAN": {"on_each_member's_sign": {"agree": 3, "disagree": 0}, "on_each_pair's_order": {"agree": 1, "disagree": 1, "too_close_to_tell": 1}, "mean_difference": -0.0517, "mean_absolute_difference_as_percent_of_the_mean_size": 24.5, "mean_absolute_difference_in_changes_between_members_as_percent_of_their_mean_size": 121.4}, "LAK against r²SCAN": {"on_each_member's_sign": {"agree": 3, "disagree": 0}, "on_each_pair's_order": {"agree": 2, "disagree": 0, "too_close_to_tell": 1}, "mean_difference": 0.136, "mean_absolute_difference_as_percent_of_the_mean_size": 44.0, "mean_absolute_difference_in_changes_between_members_as_percent_of_their_mean_size": 209.7}, "HSE06 against r²SCAN": {"on_each_member's_sign": {"agree": 3, "disagree": 0}, "on_each_pair's_order": {"agree": 2, "disagree": 0, "too_close_to_tell": 1}, "mean_difference": 0.155, "mean_absolute_difference_as_percent_of_the_mean_size": 30.0, "mean_absolute_difference_in_changes_between_members_as_percent_of_their_mean_size": 97.0}, "r²SCAN with spin–orbit coupling against r²SCAN": {"on_each_member's_sign": {"agree": 3, "disagree": 0}, "on_each_pair's_order": {"agree": 2, "disagree": 0, "too_close_to_tell": 1}, "mean_difference": 0.131, "mean_absolute_difference_as_percent_of_the_mean_size": 32.9, "mean_absolute_difference_in_changes_between_members_as_percent_of_their_mean_size": 106.0}}}, {"quantity": "the mean weak-field Hall coefficient at 295 K, for equal relaxation times, in 1e-10 m³/C", "methods_and_checks": ["Plane-wave PAW DFT, on perfect crystals at zero pressure, some of which may really be disordered, or stable only at another pressure or temperature. The main method is r²SCAN. Every method takes the main one's 0 K lattice. The transport is semiclassical, and the scattering isn't calculated: all states are assumed to have equal times. The mean is a third of the Hall tensor's trace, and is negative for electrons. Our Hall coefficients missed their lab check, which was fixed beforehand for equal paths. In 15 nonmagnetic compounds at room temperature, two of them silicides and none an aluminide, the main method's differed from the measured ones by a median 59%, with one sign wrong, and 5 of 14 elements' signs were wrong too. For equal times the compounds' differed by 57%, with no sign wrong. With the phonons' own scattering they differed by 39%, with no sign wrong, in the 14 that gave a value. Most of the measurements are of films or were read off figures, and three doubtful ones were left out. Other studies of three of our worst misses, which we looked for only afterwards, differ from those used by up to tenfold and lie nearer to ours, so these figures may overstate our errors up to twofold."], "members": [{"member": "Au3In (Pmmn)", "note": "The mean Hall coefficient's sign depends on the scattering: r²SCAN's for equal paths is the opposite of that for equal times and the phonons' own scattering in r²SCAN, and so may be wrong. In r²SCAN its bands' parts of the mean Hall coefficient for equal paths nearly cancel, so unequal scattering could change even its sign.", "r²SCAN": -0.112, "PBEsol": 0.116, "LAK": -0.28, "HSE06": 0.052, "r²SCAN with spin–orbit coupling": 0.167}, {"member": "Au3In2 (P-3m1)", "note": "Its lattice has imaginary harmonic phonons at 295 K in r²SCAN, of up to 3.1i meV. Whether the real crystal keeps this structure wasn't calculated. In r²SCAN the program warned that its phonons hadn't converged with their meshes. In r²SCAN its bands' parts of the mean Hall coefficient for equal paths nearly cancel, so unequal scattering could change even its sign.", "r²SCAN": 0.892, "PBEsol": 0.785, "LAK": 1.17, "HSE06": 1.12, "r²SCAN with spin–orbit coupling": 1.09}, {"member": "AuIn2 (Fm-3m)", "note": "In r²SCAN its bands' parts of the mean Hall coefficient for equal paths nearly cancel, so unequal scattering could change even its sign.", "r²SCAN": 1.03, "PBEsol": 0.752, "LAK": 1.95, "HSE06": 1.06, "r²SCAN with spin–orbit coupling": 1.12}], "agreement": {"margin": 0.05, "all methods": {"on_each_member's_sign": {"agree": 2, "disagree": 1}, "on_each_pair's_order": {"agree": 2, "disagree": 1}}, "PBEsol against r²SCAN": {"on_each_member's_sign": {"agree": 2, "disagree": 1}, "on_each_pair's_order": {"agree": 2, "disagree": 0, "too_close_to_tell": 1}, "mean_difference": -0.0523, "mean_absolute_difference_as_percent_of_the_mean_size": 30.1, "mean_absolute_difference_in_changes_between_members_as_percent_of_their_mean_size": 44.3}, "LAK against r²SCAN": {"on_each_member's_sign": {"agree": 3, "disagree": 0}, "on_each_pair's_order": {"agree": 3, "disagree": 0}, "mean_difference": 0.343, "mean_absolute_difference_as_percent_of_the_mean_size": 67.2, "mean_absolute_difference_in_changes_between_members_as_percent_of_their_mean_size": 95.3}, "HSE06 against r²SCAN": {"on_each_member's_sign": {"agree": 2, "disagree": 1}, "on_each_pair's_order": {"agree": 2, "disagree": 1}, "mean_difference": 0.141, "mean_absolute_difference_as_percent_of_the_mean_size": 20.7, "mean_absolute_difference_in_changes_between_members_as_percent_of_their_mean_size": 17.3}, "r²SCAN with spin–orbit coupling against r²SCAN": {"on_each_member's_sign": {"agree": 2, "disagree": 1}, "on_each_pair's_order": {"agree": 2, "disagree": 0, "too_close_to_tell": 1}, "mean_difference": 0.189, "mean_absolute_difference_as_percent_of_the_mean_size": 27.9, "mean_absolute_difference_in_changes_between_members_as_percent_of_their_mean_size": 16.5}}}, {"quantity": "the mean weak-field Hall coefficient at 295 K, for the phonons' own scattering, in 1e-10 m³/C", "methods_and_checks": ["Plane-wave PAW DFT, on perfect crystals at zero pressure, some of which may really be disordered, or stable only at another pressure or temperature. The main method is r²SCAN. The linearised Boltzmann equation was solved at 295 K, at each functional's own 0 K lattice and without spin–orbit coupling, with harmonic phonons and their couplings from density-functional perturbation theory. It leaves out thermal expansion, anharmonicity, defects and all other scattering. The mean is a third of the Hall tensor's trace, and is negative for electrons. Our Hall coefficients missed their lab check, which was fixed beforehand for equal paths. In 15 nonmagnetic compounds at room temperature, two of them silicides and none an aluminide, the main method's differed from the measured ones by a median 59%, with one sign wrong, and 5 of 14 elements' signs were wrong too. For equal times the compounds' differed by 57%, with no sign wrong. With the phonons' own scattering they differed by 39%, with no sign wrong, in the 14 that gave a value. Most of the measurements are of films or were read off figures, and three doubtful ones were left out. Other studies of three of our worst misses, which we looked for only afterwards, differ from those used by up to tenfold and lie nearer to ours, so these figures may overstate our errors up to twofold."], "members": [{"member": "Au3In (Pmmn)", "note": "In r²SCAN the program puts the Hall tensor's numerical error at over 5%.", "r²SCAN": -0.167}, {"member": "Au3In2 (P-3m1)", "note": "Its lattice has imaginary harmonic phonons at 295 K in r²SCAN, of up to 3.1i meV. Whether the real crystal keeps this structure wasn't calculated. In r²SCAN the program warned that its phonons hadn't converged with their meshes. There's no value in r²SCAN."}, {"member": "AuIn2 (Fm-3m)", "r²SCAN": 1.75, "PBEsol": 1.68, "RPBE": 0.698}]}, {"quantity": "the transverse magnetoresistance at 295 K, in 10 T and for a path of 10 nm, in %", "methods_and_checks": ["Plane-wave PAW DFT, on perfect crystals at zero pressure, some of which may really be disordered, or stable only at another pressure or temperature. The main method is r²SCAN. Every method takes the main one's 0 K lattice. The transport is semiclassical, and the scattering isn't calculated: all states are assumed to have equal paths. It's a mean over three axes at right angles, and has no lab check."], "members": [{"member": "Au3In (Pmmn)", "r²SCAN": 2.7, "PBEsol": 2.7, "LAK": 2.7, "HSE06": 3.0, "r²SCAN with spin–orbit coupling": 2.5}, {"member": "Au3In2 (P-3m1)", "note": "Its lattice has imaginary harmonic phonons at 295 K in r²SCAN, of up to 3.1i meV. Whether the real crystal keeps this structure wasn't calculated. In r²SCAN the program warned that its phonons hadn't converged with their meshes.", "r²SCAN": 1.7, "PBEsol": 1.9, "LAK": 1.6, "HSE06": 1.7, "r²SCAN with spin–orbit coupling": 1.6}, {"member": "AuIn2 (Fm-3m)", "r²SCAN": 1.0, "PBEsol": 0.82, "LAK": 1.2, "HSE06": 1.1, "r²SCAN with spin–orbit coupling": 0.98}], "agreement": {"margin": 0.01, "all methods": {"on_each_member's_sign": {"agree": 3, "disagree": 0}, "on_each_pair's_order": {"agree": 3, "disagree": 0}}, "PBEsol against r²SCAN": {"on_each_member's_sign": {"agree": 3, "disagree": 0}, "on_each_pair's_order": {"agree": 3, "disagree": 0}, "mean_difference": 0.00667, "mean_absolute_difference_as_percent_of_the_mean_size": 7.0, "mean_absolute_difference_in_changes_between_members_as_percent_of_their_mean_size": 22.4}, "LAK against r²SCAN": {"on_each_member's_sign": {"agree": 3, "disagree": 0}, "on_each_pair's_order": {"agree": 3, "disagree": 0}, "mean_difference": 0.0333, "mean_absolute_difference_as_percent_of_the_mean_size": 5.6, "mean_absolute_difference_in_changes_between_members_as_percent_of_their_mean_size": 17.6}, "HSE06 against r²SCAN": {"on_each_member's_sign": {"agree": 3, "disagree": 0}, "on_each_pair's_order": {"agree": 3, "disagree": 0}, "mean_difference": 0.133, "mean_absolute_difference_as_percent_of_the_mean_size": 7.4, "mean_absolute_difference_in_changes_between_members_as_percent_of_their_mean_size": 17.6}, "r²SCAN with spin–orbit coupling against r²SCAN": {"on_each_member's_sign": {"agree": 3, "disagree": 0}, "on_each_pair's_order": {"agree": 3, "disagree": 0}, "mean_difference": -0.107, "mean_absolute_difference_as_percent_of_the_mean_size": 5.9, "mean_absolute_difference_in_changes_between_members_as_percent_of_their_mean_size": 10.6}}}]}